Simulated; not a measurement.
{"formula": "Ba8P3NCl4", "space_group": "R-3m", "property": "orbital make-up of the electronic states", "method": {"name": "r²SCAN+rVV10, with Löwdin's projections of the states", "program": "our DFT code", "known_error": "In our tests on 61 crystals, our DFT code and VASP agreed within 0.05 eV on a centre and 1 point on a share nine times in ten, but another choice of orbitals often changes a share by 10 to 60% of itself, and typically moves a centre by 0.1 eV, or by 0.3 for an early metal's d and 0.7 for a metal's p."}, "notes": ["Our DFT code projects the states on free atoms' orbitals, made orthogonal by Löwdin's method, and our own script averages over energy, so counts and shares are approximate.", "A shell's centre is the mean energy of the middle 80% of its filled states, over all its element's atoms, and its marks are the means around their 10% and 90% points. Its count includes its share of the bonds, so a formally empty shell has one too.", "What a shell has below the lowest energy that is counted, as in the 2s bands of N, O and F, is left out, so its count can be short.", "Energies are from the valence-band top, and states are counted down to −12 eV, or −17 for Ba 5p. A shell may have gaps between its marks, so its centre is a mean and needn't be a level. Weight in a distant band can pull a mark far out, and the centre too.", "The shares of the highest filled and the lowest empty state are means over any states that are degenerate with them. Those within 0.3 eV can differ, since a flatter band nearby can outweigh that state.", "The rest of the states lies in shells that aren't named, such as most elements' outer s, or in no orbital, as between the atoms. Most metals' empty p shells aren't projected on, so their neighbours' counts and shares take in part of that weight.", "The empty d shell of Ba is projected on for the shares, and not for the counts.", "The d shell of Ba is wide enough to take in part of the neighbours' states, so its weight in the filled states can be too high.", "These states are calculated without spin–orbit coupling, which would split Ba 5p.", "The remaining notes are on the crystal's structure and ground state.", "The gap in r²SCAN+rVV10 is typically 20 to 30% too narrow, by our tests."], "structure": {"cell": {"a": 9.012, "c": 22.571}, "sites": [["Ba", "6c", 0, 0, 0.2422], ["Ba", "18h", 0.1554, 0.8446, 0.5711], ["P", "9d", 0.5, 0, 0.5], ["N", "3b", 0, 0, 0.5], ["Cl", "3a", 0, 0, 0], ["Cl", "9e", 0.5, 0, 0]], "relaxed_in": "r²SCAN+rVV10", "starting_structure": "a calculated one from the Alexandria database"}, "values": {"filled_shells": {"Ba 5p": {"electrons_per_atom": 6.0, "centre_eV": -12.82, "lower_mark_eV": -13.2, "upper_mark_eV": -12.3}, "P 3p": {"electrons_per_atom": 4.9, "centre_eV": -0.51, "lower_mark_eV": -0.9, "upper_mark_eV": -0.1}, "N 2p": {"electrons_per_atom": 4.8, "centre_eV": -0.2, "lower_mark_eV": -0.6, "upper_mark_eV": -0.1}, "Cl 3p": {"electrons_per_atom": 5.7, "centre_eV": -4.75, "lower_mark_eV": -5.1, "upper_mark_eV": -4.0}}, "shares_within_0.3_eV_of_the_valence_band_top_percent": {"N 2p": 38, "P 3p": 32, "Ba 5d": 24, "Cl 3p": 1, "the rest": 5}, "shares_within_0.3_eV_of_the_conduction_band_bottom_percent": {"Ba 5d": 95, "P 3p": 1, "Cl 3p": 1, "the rest": 3}, "shares_of_the_highest_filled_state_percent": {"P 3p": 42, "N 2p": 32, "Ba 5d": 19, "Cl 3p": 2, "the rest": 4}, "shares_of_the_lowest_empty_state_percent": {"Ba 5d": 97, "the rest": 3}}, "ground_state": {"method": "r²SCAN+rVV10", "program": "our DFT code", "energy_above_hull_meV_per_atom": 39, "magnetic_order": "none"}, "notes_on_the_results": {"notes": ["The highest energy at which Ba 5p holds most of the states is −12.54 eV, and the next band begins 1.90 eV above that."]}, "run_times": {"this_property": ["Our DFT code, r²SCAN+rVV10 single point with density of states, 2 runs (16 atoms, 4×4×4 k-mesh, 8×8×8 k-mesh for the density of states): 50 s each on 16 vCPUs (Intel Xeon).", "Of these, the runs added for the analysis of the shells (methods run: r²SCAN+rVV10) used 13 vCPU-minutes.", "Of these, the runs added for the analysis of the band edges (methods run: r²SCAN+rVV10) used 13 vCPU-minutes.", "A calculation may also rest on runs that weren't added for it."]}}